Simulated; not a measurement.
{"formula": "Na3Pb2NpS6", "space_group": "C2/m", "property": "Mössbauer parameters", "of": {"nucleus": "237Np"}, "method": {"name": "r²SCAN", "program": "dft", "known_error": "In our tests its isomer shifts missed 6 measured ones by 6 mm/s on average, of a range of 92."}, "notes": ["The parameters are for atoms at rest. They are calculated with harder PAW data than usual. Velocities are for the γ ray of 59.54 keV. The coupling is eQVzz, for the ground level's tabulated quadrupole moment Q of +3886 mb (Stone, IAEA, INDC(NDS)-0833, 2021).", "The isomer shift is against NpAl₂, from the density at the nucleus by a straight line that is fitted to the measured shifts of 6 sites. So few sites, of which only one is in a metal, make the known error itself unsure. The one of Np(VI) was missed by 16 mm/s when it was left out of the fit. We haven't compared this nucleus's calculated couplings with measured ones.", "Spin–orbit coupling is left out, which can move the gradients at and beside Pb and Np. In our tests it moved some heavy elements' by next to nothing, and Bi's in Bi₂Se₃ by over half.", "The gradients are those of the magnetic state, whose order, uneven filling of the orbitals or slight distortion can give a site a gradient or an asymmetry that the structure's symmetry forbids.", "The remaining notes are on the crystal's structure and ground state.", "A partly filled 5f shell has several states in r²SCAN, and a calculation can end in one that is up to 0.1 eV per atom above the lowest, with another gap and another ranking of the magnetic orders.", "The ground state's moments on neptunium are the spins alone, without the orbital moments that spin–orbit coupling brings. The real moments on neptunium, and their order, may be quite different, or they may vanish.", "r²SCAN puts the filled 5f levels of neptunium too high and the empty ones too low, so the real gap may be much wider than r²SCAN's.", "With spin–orbit coupling a gap in r²SCAN is usually too narrow, so it needn't be nearer the real one than the gap without.", "r²SCAN can choose the wrong magnetic order, or give one to a crystal that really has none."], "structure": {"cell": {"a": 7.198, "b": 12.407, "c": 6.94, "beta": 110.13}, "sites": [["Na", "2a", 0, 0, 0], ["Na", "4g", 0, 0.3277, 0], ["Pb", "4h", 0, 0.1688, 0.5], ["Np", "2d", 0, 0.5, 0.5], ["S", "4i", 0.2783, 0, 0.7268], ["S", "8j", 0.2322, 0.3486, 0.7376]], "relaxed_in": "r²SCAN", "starting_structure": "a calculated one from the Alexandria database"}, "values": {"sites": {"Np": {"isomer_shift_mm_per_s": -19, "quadrupole_coupling_mm_per_s": null}}}, "ground_state": {"method": "r²SCAN", "program": "dft", "energy_above_hull_meV_per_atom": 17, "magnetic_order": "antiferromagnetic"}, "notes_on_the_results": {"notes": ["At Np the calculation gives a quadrupole coupling eQVzz of +7.22 mm/s, from Vzz = +3.69 at 84° to its shortest bond (to S) and η = 0.59, with Vzz in 10²¹ V/m².", "No quadrupole coupling is given as a value, since the f shell may be partly filled, and this calculation can't be relied on for which of its orbitals are filled.", "No hyperfine field is given, since at Np it usually comes mostly from the 5f electrons' orbital moment, which needs spin–orbit coupling."]}, "run_times": {"this_property": ["r²SCAN single point with electric field gradients, with its SCF unconverged (24 atoms, 90 k-points, spin-polarised, 800 eV cutoff): 22 min on 16 vCPUs (Intel Xeon).", "r²SCAN single point with electric field gradients (24 atoms, 90 k-points, spin-polarised, 800 eV cutoff): 6.0 min on 16 vCPUs (AMD EPYC).", "Together these used 7.6 vCPU-hours."]}}